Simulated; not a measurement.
{"formula": "Sr2NF", "space_group": "R3m", "property": "relaxed structure and formation energy", "method": {"name": "r²SCAN", "program": "dft", "known_error": "On compounds other than oxides and halides in our tests, it missed measured formation enthalpies by 0.06 eV per atom and volumes by 1.6% on average. Its competing phases and elements may have used any of our builds. Put on one zero, their energies agreed within 0.13 meV per atom in nine of ten, but about one magnetic run in fifty ended in another state."}, "notes": ["A learned potential took the relaxation's first steps, and DFT finished it. No distortion of lower symmetry was looked for, except any that an order of spins or orbitals brings, so the crystal may be unstable against one.", "The hull is built from a list of measured and predicted phases of these elements, in the same method. Most of those were relaxed by a learned potential and then loosely by DFT, which in a few left the potential's cell as it was.", "A label such as Sr1 counts that element's sites, in the structure's order.", "The formation energy is relative to fcc Sr (ferromagnetic in r²SCAN, unlike the real metal; the moments lower that metal by about 8 meV per Sr atom), N₂ molecules and F₂ molecules.", "The gap in r²SCAN is typically 20 to 30% too narrow, by our tests."], "caution": "Some of these results are doubtful; see the notes after them.", "values": {"formation_energy_eV_per_atom": -2.012, "energy_above_hull_meV_per_atom": 60, "cohesive_energy_eV_per_atom": 4.33, "band_gap_eV": 1.81, "gap_is_direct": false, "least_direct_gap_eV": 1.94, "density_g_per_cm3": 4.54, "volume_Å3_per_atom": 19.04, "magnetic_order": "none", "dimensions_of_bonding": 3, "is_polar": true, "nearest_neighbours_Å": {"Sr–N": 2.55, "Sr–F": 2.74}, "neighbours": {"Sr1": "3 N at 2.56 Å and 3 F at 2.74 Å [SrN₃F₃ octahedron, angles 85 to 93°]", "Sr2": "3 N at 2.55 Å and 3 F at 2.87 Å [SrN₃F₃ trigonal prism]", "N": "6 Sr (3 at 2.55 and 3 at 2.56 Å)", "F": "6 Sr (3 at 2.74 and 3 at 2.87 Å)"}, "shortest_distances_of_other_pairs_Å": {"Sr–Sr": 3.51}, "lowest_mixture_of_other_formulas": [{"formula": "SrF2", "space_group": "Fm-3m", "share_of_atoms": 0.375, "formation_energy_eV_per_atom": -4.24, "structure_is_from": "the Materials Project"}, {"formula": "Sr2N", "space_group": "R-3m", "share_of_atoms": 0.375, "formation_energy_eV_per_atom": -0.683, "structure_is_from": "the Materials Project"}, {"formula": "SrN", "space_group": "C2/m", "share_of_atoms": 0.25, "formation_energy_eV_per_atom": -0.679, "structure_is_from": "the Materials Project"}], "energy_above_that_mixture_meV_per_atom": 4}, "structure": {"cell": {"a": 3.703, "c": 19.242}, "sites": [["Sr", "3a", 0, 0, 0], ["Sr", "3a", 0, 0, 0.1886], ["N", "3a", 0, 0, 0.5937], ["F", "3a", 0, 0, 0.422]], "relaxed_in": "r²SCAN", "before_relaxation": {"source": "a calculated one from the Alexandria database", "space_group": "R3m", "cell": {"a": 3.732, "c": 19.572}, "sites": [["Sr", "3a", 0, 0, 0], ["Sr", "3a", 0, 0, 0.19], ["N", "3a", 0, 0, 0.5941], ["F", "3a", 0, 0, 0.4219]]}}, "notes_on_the_results": {"notes": ["In a separate calculation of its elastic constants at 0 K, a strain lowered the structure's energy, so it came out mechanically unstable. These values are for it undistorted.", "Through its 3 N and 3 F, each Sr shares a face with 1 Sr, edges with 9 Sr, and corners with 9 Sr (Sr–N/F–Sr 135 to 180°).", "The crystal lies 60 meV per atom above another structure of this formula, one built by analogy in space group R-3m. That structure has a formation energy of −2.072 eV per atom and 18.8 Å³ per atom, and is listed with 4 atoms in its primitive cell. On its own mesh of k-points, that structure's gap is 1.9 eV in r²SCAN.", "No moments survive from a start with parallel spins.", "The band gap is indirect, from the zone-boundary point k = (0, 0.5, 1) to Γ. The least direct gap lies at Γ. Here k is in the reciprocal axes of the conventional cell."]}, "run_times": {"relaxation_and_ground_state": ["The learned potential PET-MAD, first guess at the structure, which DFT may not use (4 atoms): 11 s on 4 vCPUs (AMD EPYC).", "r²SCAN single point, 2 runs (4 atoms): 7 s (108 k-points, spin-polarised) and 11 s (500 k-points) on 4 vCPUs (Intel Xeon).", "r²SCAN relaxation (4 atoms, 108 k-points, 5 steps): 10 s on 4 vCPUs (Intel Xeon).", "r²SCAN single point with band energies, 2 runs (4 atoms, 108 k-points): 7 s (bands at 9 k-points) and 11 s (bands at 98 k-points) on 4 vCPUs (Intel Xeon).", "Together these used 3.8 vCPU-minutes."]}}